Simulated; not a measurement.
{"formula": "Ag2SnGeS4", "space_group": "Pmn2_1", "property": "electronic permittivity and Born charges", "method": {"name": "HSE06 perturbation theory, with the ions held, on the structure from r²SCAN", "program": "dft", "known_error": "In our tests of HSE06 on 19 crystals without moments, the electronic permittivity was typically 2% from the measured one, and at worst 35% too low."}, "notes": ["The indices and the reflectance, at normal incidence, hold well below the gap and above the vibrations, and the polarisability is by Clausius and Mossotti's relation. A single permittivity is a mean over directions, and the single index and the reflectance follow from the mean electronic permittivity. The principal indices are listed lowest first, and the birefringence is their spread.", "Tensors have x along a and y in the plane of a and b, and a Born tensor is that of the atom at its site's listed position, with a row for each direction of the field. An element's sites are numbered in the structure's order.", "The structure's stability wasn't tested in HSE06.", "The values leave out spin–orbit coupling.", "The remaining notes are on the crystal's structure and ground state.", "r²SCAN puts Cu's and Ag's filled d levels too high, so such a compound's gap is typically 0.6 to 1.1 eV too narrow, and can close."], "caution": "Some of these results are doubtful; see the notes after them.", "values": {"electronic_permittivity": 7.26, "refractive_index": 2.7, "principal_refractive_indices": [2.442, 2.567, 3.039], "birefringence": 0.597, "reflectance_below_the_gap": 0.21, "electronic_polarisability_Å3_per_formula_unit": 30.2, "electronic_permittivity_tensor": [[9.24, 0, 0], [0, 5.96, 0], [0, 0, 6.59]], "born_charges_e": [{"site": "Ag", "mean": 1.09, "tensor": [[1.06, -0.12, 0.13], [-0.09, 1.12, 0.05], [0.14, 0.01, 1.08]]}, {"site": "Sn", "mean": 3.42, "tensor": [[4.94, 0, 0], [0, 2.32, 0.08], [0, -0.35, 3.0]]}, {"site": "Ge", "mean": 3.13, "tensor": [[3.7, 0, 0], [0, 2.62, -0.29], [0, 0.37, 3.06]]}, {"site": "S1", "mean": -1.94, "tensor": [[-1.11, 0, 0], [0, -2.25, 0.49], [0, 0.55, -2.47]]}, {"site": "S2", "mean": -2.01, "tensor": [[-1.29, 0, 0], [0, -1.96, -0.7], [0, -1.0, -2.78]]}, {"site": "S3", "mean": -2.38, "tensor": [[-4.18, 0.71, -0.41], [0.49, -1.49, 0.14], [-0.28, -0.02, -1.49]]}]}, "structure": {"cell": {"a": 9.177, "b": 6.549, "c": 6.229}, "sites": [["Ag", "4b", 0.2464, 0.2007, 0], ["Sn", "2a", 0, 0.7357, 0.0324], ["Ge", "2a", 0, 0.3385, 0.4964], ["S", "2a", 0, 0.347, 0.1324], ["S", "2a", 0, 0.663, 0.6123], ["S", "4b", 0.2037, 0.1863, 0.5945]], "relaxed_in": "r²SCAN", "starting_structure": "a calculated one from the Alexandria database"}, "ground_state": {"method": "r²SCAN", "program": "dft", "energy_above_hull_meV_per_atom": 11, "magnetic_order": "none"}, "notes_on_the_results": {"notes": ["Those differ slightly, which adds to the error of any difference between the runs, and can by itself fail a check.", "The field's k-mesh was a little too coarse. So HSE06's response is corrected by two thirds of the change that r²SCAN shows from that mesh to a converged one, since HSE06's electronic permittivity changed by about that share in our tests. Uncorrected, the mean electronic permittivity is 7.18."]}, "run_times": {"this_property": ["HSE06 single point (16 atoms, 18 k-points): 24 s on 16 vCPUs (AMD EPYC).", "HSE06 DFPT permittivity and Born charges with their ground state, 2 runs (16 atoms): 8.0 min (18 k-points) and 6.6 h (75 k-points) on 32 vCPUs.", "r²SCAN DFPT permittivity and Born charges with their ground state, 2 runs (16 atoms): 93 s (18 k-points) and 3.4 min (75 k-points) on 16 vCPUs (AMD EPYC).", "r²SCAN DFPT permittivity and Born charges with their ground state (16 atoms, 36 k-points, 567-point k-mesh for the density and further k-points of its own for the field's response): 4.0 min on 16 vCPUs (AMD EPYC).", "Together these used 218 vCPU-hours."]}}